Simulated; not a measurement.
{"formula": "Zr6FeGa2", "space_group": "P-62m", "property": "magnetic ordering temperature, exchange couplings and magnons", "method": {"name": "r²SCAN linear response, with a classical Monte Carlo", "program": "The DFT code and UppASD 6.0.2"}, "notes": ["The spins are turned slightly, with all the electrons free to relax, and the energy is mapped on E = −Σ J e·e over pairs of unit vectors, so a positive J favours parallel spins.", "The response is on a k-mesh of 256 points, with 192 empty bands and a smearing of 0.1 eV.", "The model leaves out anisotropy, which can hold a collinear order against a small gain.", "The Curie–Weiss temperature is much rougher than an ordering temperature, and can have the wrong sign where couplings compete.", "A coupling's neighbours are the number of such pairs that an atom of its first site has, on average.", "An element's sites are numbered as they come in the structure.", "The remaining notes are on the crystal's structure and ground state.", "r²SCAN puts the magnetic metals Cr, Fe and Co too low in energy beside many of their compounds, so one that has been made can seem unstable, most of all where that element is among its competing phases.", "r²SCAN can give a metal moments that are too large, or that the real one lacks, and can choose the wrong order."], "caution": "Some of these results are doubtful; see the notes after them.", "values": {"neel_temperature_K": null, "mean_field_temperature_K": null, "curie_weiss_temperature_K": 210, "model_keeps_the_order": false, "magnon_bandwidth_meV": null, "mean_spins_within_spheres_μB": {"Fe": 1.41}, "chief_couplings": [{"pair": "Fe–Fe", "distance_Å": 3.36, "neighbours": 2, "spins": "parallel", "J_meV": 33.4}, {"pair": "Fe–Fe", "distance_Å": 8.53, "neighbours": 12, "spins": "67% opposed", "J_meV": -0.5}, {"pair": "Fe–Fe", "distance_Å": 10.09, "neighbours": 2, "spins": "parallel", "J_meV": -2.7}, {"pair": "Fe–Fe", "distance_Å": 10.33, "neighbours": 12, "spins": "67% opposed", "J_meV": -0.6}]}, "structure": {"cell": {"a": 7.844, "c": 3.363}, "sites": [["Zr", "3f", 0.4021, 0, 0], ["Zr", "3g", 0.7501, 0, 0.5], ["Fe", "1a", 0, 0, 0], ["Ga", "2d", "1/3", "2/3", 0.5]], "relaxed_in": "r²SCAN", "starting_structure": "a calculated one from the Materials Project"}, "ground_state": {"method": "r²SCAN", "program": "dft", "energy_above_hull_meV_per_atom": 40, "magnetic_order": "antiferromagnetic"}, "notes_on_the_results": {"notes": ["In this calculation it is a metal. The moment on Zr2 (0.15 μB) counts as induced, and not as a spin.", "All of one atom's couplings add up to: Fe +70.2 meV. In such a sum each counts as positive where it favours this order. The model fades them out between 7 and 14 Å, and each sum is of the faded ones, though the chief couplings are given whole. Pairs that the crystal's symmetry relates have different couplings in this order, which no Heisenberg model on a rigid lattice would give. The couplings are therefore averaged for all but the magnons, and then add up to: Fe +67.6 meV. In the model, parallel spins lie 6.7 meV per spin above this order, with the structure held.", "Cooled in UppASD, the model ends in a spiral or canted state, 0.84 meV per spin below this order. That gain is 2.4% of the cooled state's energy. In that state the Fe–Fe pairs at 8.53 Å that are parallel in this order have a mean cosine of −0.50, and the Fe–Fe pairs at 10.33 Å that are parallel in this order have a mean cosine of −0.50.", "In a classical Monte Carlo (UppASD) the cooled state orders at 72 K, against 268 K in mean field. Since that state isn't the collinear order that was calculated, neither of its temperatures is given as a value."]}, "run_times": {"this_property": ["r²SCAN single point (18 atoms, 42 k-points, spin-polarised, light settings): 78 s on 4 vCPUs (AMD EPYC).", "r²SCAN single point with exchange couplings (18 atoms, 256 k-points, spin-polarised): 35 min on 16 vCPUs (AMD EPYC).", "UppASD, classical Heisenberg Monte Carlo temperature scan with the model's ground state and spin waves (2 spins and 64 couplings per cell, supercells of some thousands of spins): 53 s on 16 vCPUs (AMD EPYC).", "Together these used 9.6 vCPU-hours."]}}